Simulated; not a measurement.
{"title": "Diffusion of Zn through V₂AlC, by Al vacancies", "series": ["Guests in V₂AlC, on the Al site", "Zn in conducting carbides, on a metal's site"], "method": "Plane-wave PAW DFT in our DFT code, in a neutral periodic cell of the ideal crystal, of fixed size, at 0 K, with no zero-point energy or spin–orbit coupling. The learned potential PET-OMat-S 1.0 proposed starting structures, and gives none of the values. r²SCAN relaxed them with quicker settings: a 2×2×2 k-mesh, a smearing of 0.2 eV, coarser grids, larger cores for a host's late metals, and plane waves that fade out around 390 eV. r²SCAN's energies are single points at those structures, on a 6×6×5 mesh (interpolated from a coarser one) with that cutoff at 390 eV and a search for lower electronic and magnetic states, and are extrapolated from a smearing of 0.1 eV to none. PBEsol, RPBE and optB86b-vdW gave single points on the coarse mesh, with spin only where r²SCAN has moments and with those structures stretched to each one's own lattice, and take r²SCAN's correction for the mesh.", "search": "The potential found 10 forms and tried 40 paths between them. r²SCAN then made 10 relaxations, screened the saddles that could matter by single points, and made 5 climbing-image elastic bands, from bent starts. No saddle's vibrations were calculated. The search allows one vacancy, within 5.7 Å of the guest, and at most one host atom on a wrong site, so it leaves out clusters of vacancies. This is diffusion through the perfect lattice, while in a real film grain boundaries are often much faster.", "definitions": "The migration barrier is the highest saddle of the lowest path found on which the guest can travel without end, over the defect's lowest form. The pair has to travel as a whole, so the vacancy must also get round the guest, or leave it and come back. A binding energy is positive where the two attract. The activation energies are the highest saddle over the lone guest on its site, with and without the cost of making the vacancy, and hold at low temperature while few guests are paired. But where a vacancy costs less than the binding energy, most guests on these sites are paired in equilibrium, so the one with equilibrium vacancies counts from the pair, and equals the migration barrier. Clusters aren't allowed for. A guest that prefers another sort of site has to pay that difference too. A removed host atom joins its own pure element (body-centred cubic V; face-centred cubic Al; diamond), so energies for different sites aren't for one equilibrium. A relaxation volume is by how much the defect would swell the crystal at a fixed shape (which the bulk modulus also assumes), and directions are on the conventional cell's three axes.", "known_errors": "Against measurements, the main method's activation energies with equilibrium vacancies, taken at a pure element's chemical potential or midway between the two and not at these records' narrower limits, were 51% off on average (2.25 eV, and at worst 101% too high, for Mo in MoSi₂) for 10 cases in TiC, ZrC, NbC, NiAl, MoSi₂, TiSi₂, CoSi₂ and TiN, and 9 were too high. That misses our mark for the values. The other functionals erred alike. The cell's size and the search's limits explain a part. The rest, which wasn't tested, is probably that real samples are off stoichiometry, and diffuse by clusters of defects or along boundaries. So diffusion in a real film may be many decades faster. The barrier wasn't checked apart from the other terms. In tests, a final mesh 1.6 times as dense moved 9 barriers by 0.01 eV on average (0.4% of their size, and 0.03 eV at most), and 21 vacancies' formation energies by 0.03 eV on average (1.4% of their size, and 0.13 eV at most). Cells of twice the size moved 14 barriers by 0.09 eV on average (3.0% of their size, and 0.39 eV at most), and 12 vacancies' formation energies by 0.07 eV on average (2.3% of their size, and 0.29 eV at most). VASP in our DFT code's place moved 7 barriers by 0.01 eV on average (0.3% of their size, and 0.02 eV at most), and 4 vacancies' formation energies by 0.01 eV on average (0.3% of their size, and 0.02 eV at most). The search can miss a lower path or form. Of 53 routes that a test searched again, twice as hard and with other potentials, 4 ended with a saddle or a resting form over 0.1 eV lower, and 2 with one that much higher, by up to 23% of the barrier. Binding energies are less sure in proportion. The denser mesh moved 7 of them by 0.03 eV on average (9% of their size, and 0.06 eV at most), and the larger cells moved 10 by 0.04 eV (10%, and 0.14 eV at most).", "host": {"name": "V₂AlC", "structure": "layered MAX phase", "space_group": "P6_3/mmc (194)", "r²SCAN lattice constants, Å": [2.886, 2.886, 13.119], "r²SCAN bulk modulus, GPa": 185, "supercell": "128 sites, at least 11.54 Å from their images", "formation energy, eV per atom": {"r²SCAN": -0.62, "PBEsol": -0.58, "RPBE": -0.56, "optB86b-vdW": -0.57}}, "values": {"migration barrier, eV": {"r²SCAN": 0.83, "PBEsol": 0.79, "RPBE": 0.73, "optB86b-vdW": 0.75}, "vacancy's formation energy, eV": {"against pure Al": {"r²SCAN": 2.98, "PBEsol": 2.94, "RPBE": 2.66, "optB86b-vdW": 2.86}}, "activation energy with equilibrium vacancies, eV": {"against pure Al": {"r²SCAN": 3.87, "PBEsol": 3.79, "RPBE": 3.44, "optB86b-vdW": 3.66}}, "binding energy of the lowest pair, eV": {"r²SCAN": -0.05, "PBEsol": -0.05, "RPBE": -0.05, "optB86b-vdW": -0.05}, "activation energy at a fixed concentration of vacancies, eV": {"r²SCAN": 0.89, "PBEsol": 0.84, "RPBE": 0.77, "optB86b-vdW": 0.8}, "r²SCAN binding energy of a pair 5.0 Å apart, eV": -0.05, "the path's highest hop that moves the guest": {"in which": "the guest moves 2.77 Å", "its top over the lowest pair, eV": {"r²SCAN": 0.7, "PBEsol": 0.7, "RPBE": 0.63, "optB86b-vdW": 0.66}}, "directions": "That barrier is for travel within the (0 0 1) plane or any equivalent. No way in all three dimensions was established. A vacancy that goes further than 5.7 Å from the guest wasn't tried, and might open more directions at that barrier.", "agreement": "r²SCAN, PBEsol, RPBE and optB86b-vdW put the migration barrier from 0.73 to 0.83 eV, a spread of 12% of r²SCAN's value."}, "rates": {"about": "Each is log₁₀ of a rate in s⁻¹, as ν exp(−E/kT) with that functional's energy. ν is 4.4 THz, the frequency in a sine-shaped well of the limiting hop's r²SCAN height, length and mass. That leaves out the entropy and the number of equivalent hops, which can add two or more decades, and an error of 0.1 eV is 0.75 decades at 400 °C.", "one pair's passages over the highest saddle": {"100 °C": {"r²SCAN": 1.4, "PBEsol": 2.0, "RPBE": 2.8, "optB86b-vdW": 2.5}, "400 °C": {"r²SCAN": 6.4, "PBEsol": 6.7, "RPBE": 7.2, "optB86b-vdW": 7.0}, "800 °C": {"r²SCAN": 8.7, "PBEsol": 8.9, "RPBE": 9.2, "optB86b-vdW": 9.1}}}, "the lowest form, in r²SCAN": {"form": "The guest is on a site of Al, 0.0 Å from its centre. Empty site: Al (5.0 Å from the guest).", "guest's nearest atoms' distances, Å": {"V": [2.73, 2.73, 2.73, 2.73, 2.73, 2.73], "Al": [2.86, 2.86, 2.86, 2.86, 2.89, 2.89]}, "guest's moment, μB": 0.0, "relaxation volume, Å³": -1.2, "atoms around the guest (x y z from it, Å)": "V 1.44 0.83 2.16; V 1.45 0.83 -2.16; V -1.45 0.83 -2.16; V -1.45 0.83 2.16; V 0.00 -1.67 2.16; V 0.00 -1.67 -2.16; Al 2.86 0.01 0.00; Al 1.43 -2.48 0.00; Al -2.86 0.00 0.00; Al -1.44 -2.48 0.00; Al 1.39 2.53 0.00; Al -1.40 2.53 0.00"}, "the highest saddle, in r²SCAN": {"on a hop in which": "an atom of Al moves 2.75 Å", "that atom's nearest atoms' distances, Å": {"Al": [2.48, 2.69], "V": [2.52, 2.53, 2.9, 2.9, 2.91, 2.91]}, "guest's nearest atoms' distances, Å": {"V": [2.71, 2.71, 2.72, 2.72, 2.75, 2.75], "Al": [2.79, 2.85, 2.87, 2.91, 2.94]}, "guest's moment, μB": 0.0, "relaxation volume, Å³": 0.9, "atoms around the guest (x y z from it, Å)": "V 1.43 0.86 -2.13; V 1.43 0.86 2.13; V -0.04 -1.65 -2.16; V -0.04 -1.65 2.16; V -1.48 0.85 2.15; V -1.48 0.85 -2.15; Al 1.43 -2.40 0.00; Al 1.16 2.60 0.00; Al -1.45 -2.48 0.00; Al -2.91 0.01 0.00; Al -1.55 2.50 0.00"}, "path": {"about": "Energies here are r²SCAN's with the quicker settings, over form A, which is the lowest with the final ones. These hops can be repeated without end, and each round advances the guest by 2.5 Å along [1 2 0] on average.", "forms": {"A": {"energy, eV": 0.0, "form": "The guest is on a site of Al, 0.0 Å from its centre. Empty site: Al (5.0 Å from the guest)."}, "B": {"energy, eV": 0.0, "form": "The guest is on a site of Al, 0.01 Å from its centre. Empty site: Al (5.0 Å from the guest)."}, "C": {"energy, eV": 0.04, "form": "The guest is on a site of Al, 0.06 Å from its centre. Empty site: Al (2.8 Å from the guest)."}}, "hops": [{"from": "B", "to": "C", "in which": "an atom of Al moves 2.75 Å", "top, eV": 0.83}, {"from": "C", "to": "C", "in which": "the guest moves 2.77 Å", "top, eV": 0.7}, {"from": "C", "to": "C", "in which": "an atom of Al moves 2.66 Å", "top, eV": 0.62}, {"from": "C", "to": "B", "in which": "an atom of Al moves 2.75 Å", "top, eV": 0.83}]}, "run_times": ["r²SCAN relaxation of the perfect supercell, in our DFT code (128 atoms): 65 s on 16 vCPUs (AMD EPYC).", "r²SCAN single points at the full cutoff, on the fine mesh with a search for lower electronic states, and on the coarse mesh, in our DFT code, 2 runs (127 to 128 atoms): 809 to 1,558 s each on 16 vCPUs (AMD EPYC).", "single points in PBEsol, RPBE, optB86b-vdW, in our DFT code, 2 runs (127 to 128 atoms): 161 to 207 s each on 8 vCPUs (AMD EPYC).", "relaxations of a reference crystal or molecule in each functional, in our DFT code, 10 runs (1 to 8 atoms): 4 to 51 s each on 8 vCPUs (AMD EPYC, Intel Xeon).", "a search for forms and paths with the learned potential PET-OMat-S 1.0, which only proposes structures (127 atoms): 485 s on 8 vCPUs (AMD EPYC).", "a stretch of the search for the lowest path, which is many r²SCAN relaxations and elastic bands, in our DFT code (127 atoms): 118 s on one H100.", "r²SCAN single points at the full cutoff, on the fine mesh with a search for lower electronic states, and on the coarse mesh, in our DFT code, 8 runs (127 to 128 atoms): 33 to 54 s each on one H100.", "single points in PBEsol, RPBE, optB86b-vdW, in our DFT code, 2 runs (127 to 128 atoms): 14 to 51 s each on one H100.", "a search for single sites' forms with the learned potential PET-OMat-S 1.0, which only proposes structures, 2 runs (127 to 128 atoms): 87 to 288 s each on 4 vCPUs (AMD EPYC).", "r²SCAN relaxations of one site, in our DFT code, 2 runs (127 to 128 atoms): 103 to 174 s each on 8 vCPUs (AMD EPYC, AMD EPYC 9755)."]}